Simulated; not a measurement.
{"formula": "FePS3", "space_group": "C2/m", "property": "the paramagnet's gap, local moments and mass enhancement, from its d electrons' repulsion", "method": {"name": "DFT+DMFT, starting from the crystal as relaxed in r²SCAN+rVV10", "program": "w2dynamics 1.1.5; Quantum ESPRESSO 7.5; TRIQS 4.0.2", "settings": {"double_counting": "following", "kelvin": 600, "anion_u": true}, "run_in": "PBEsol+DMFT at 600 K", "by_quantity": ["band gap: PBEsol+DMFT at 600 K, paramagnetic"], "in_general": "Dynamical mean-field theory solves open d shells' density–density repulsion by quantum Monte Carlo, without magnetic order, spin–orbit coupling or correlations between atoms. It starts from DFT, with a fixed U lowering anions' p levels. U is from linear response (±0.5 eV), and J 70% of the atom's. Gaps are mostly within 1 eV of measurement (Fe₂O₃'s is nearly doubled), γ within about threefold. Some Mott insulators stay metallic. Its bands are r²SCAN's, or PBEsol's if that loop fails, lets a d count run away or loses a high spin. In our tests its gaps on r²SCAN's and PBEsol's bands differed by up to about 0.8 eV, either way. On r²SCAN's its γ was lower in 9 of 10 metals, typically by 15%, and so further below measurement in 8. On r²SCAN's bands over a third of the high-spin oxides of Mn, Fe and Co didn't settle, and so got no values. On PBEsol's, the fluoride MnF₂'s gap is 2 to 4 eV too narrow. Quantum ESPRESSO gives the bands and U. TRIQS gives the orbitals and lattice sums, and w2dynamics the Monte Carlo, which TRIQS repeats. Our own scripts run the loop, fit the self-energy, and derive gaps, masses and γ.", "caveats": ["A broad band may give none, though it holds many states. The gap is found from a self-energy that is continued from imaginary frequencies, so gaps that differ by under about 0.4 eV may differ only by noise.", "Hund's coupling, the double counting and the use of a U on anions were chosen here to suit measured gaps, masses and heat capacities, perhaps including this crystal's."]}, "values": {"paramagnet's_state_by_DMFT_(insulator_semimetal_bad_metal_damped_metal_or_Fermi_liquid)": "insulator", "paramagnet's_gap_by_DMFT_in_eV": 1.4, "magnetic_ions'_share_of_the_states_at_the_poorer_edge_of_the_gap_by_DMFT_taken_as_0_if_there_is_no_gap_or_a_wide_band_sets_it_in_%": 49, "mass_enhancement_by_DMFT": null, "electronic_heat_capacity_coefficient_γ_by_DMFT_per_formula_unit_in_mJ/(mol_K²)": null, "paramagnet's_largest_lasting_local_moment_along_one_axis_by_DMFT_in_μB": 3.8, "largest_instantaneous_local_moment_along_one_axis_by_DMFT_in_μB": 3.81}, "structure": {"cell": {"a": 5.864, "b": 10.304, "c": 6.692, "beta": 107.13}, "sites": [["Fe", "4g", 0, 0.1762, 0], ["P", "4i", 0.4473, 0, 0.8291], ["S", "4i", 0.2381, 0, 0.2394], ["S", "8j", 0.2467, 0.3336, 0.2481]], "relaxed_in": "r²SCAN+rVV10", "starting_structure": "a measured one from the Crystallography Open Database"}, "notes_on_the_results": {"notes": ["DFT+DMFT of the paramagnet at 600 K, by w2dynamics and TRIQS on Quantum ESPRESSO's PBEsol bands without spin. A fixed U, from linear response in other compounds, acts on the p shells: 2 eV on P and 3 eV on S. The d shells have U from linear response and J at 70% of the free atom's: 6.7 and 0.82 eV for Fe. r²SCAN's bands were tried first, but the loop didn't settle in two runs.", "The paramagnet is an insulator, with a gap of 1.4 eV, where the bands have none. In their nearest 0.5 eV, the main bodies of states are 89% Fe d on the filled side and 49% Fe d on the empty one.", "Fe's d shell holds 6.11 electrons with its share of the bonds (6.83 in the bands), and that number fluctuates by ±0.48. Electrons in each orbital, lowest level first: t₂g 1.40; t₂g 1.39; t₂g 1.17; eg 1.07; eg 1.08.", "Fe's moment is 3.81 μB at any instant, as a root mean square along one axis, and 3.77 μB of that lasts rather than being screened. Its d states peak at about −1.9 and +1.8 eV from the middle of the gap. Peaks that lie over 1 eV away are rough, and may merge. A broad band may give none, though it holds many states. The gap is found from a self-energy that is continued from imaginary frequencies, so gaps that differ by under about 0.4 eV may differ only by noise."]}, "run_times": {"this_calculation": ["Quantum ESPRESSO, DFPT@PBEsol linear-response Hubbard U with its ground state (10 atoms, 1 perturbed atom, coarse k- and q-meshes): 8.0 min on 16 vCPUs (AMD EPYC)."]}}